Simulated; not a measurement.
{"material": "I4₁/amd YSi₂(001) on Immm V₃B₄(001)", "family": "joints between two conductors", "design": {"substrate": "V3B4", "film": "YSi2", "fit": 1}, "method": "One abrupt interface between two stoichiometric slabs in vacuum, at 0 K, with the film strained to the substrate. Indices are on the axes of each space group's standard setting. Each crystal was relaxed beforehand in r²SCAN+rVV10 in VASP. The learned potential PET-MAD ranked its faces and endings, and with D3 chose the arrangement, and but for magnetic metals and some other magnets set the film's thinning and inner displacements and each slab's far face, which DFT holds as they are. r²SCAN+rVV10 in our DFT code (PAW, 480 eV, dipole correction) relaxed up to 6 Å on each side of the interface, and the same atoms of each slab alone, for up to three pairs of endings. The values are those of the pair with the highest work of separation less the cost of its two cuts, which is the potential's less what the bare slabs gain in DFT.", "check_against_measurements": {"summary": "The works were compared with published values for 30 pairs. The 6 pairs of solid elements, whose values rest on estimated surface energies, were 0.27 J/m² off (root mean square), but the 24 of a metal on a carbide, nitride or boride, mostly measured as liquid drops and then raised by 28% (the median by which the solid metals' calculated surface energies exceed their liquids' measured surface tensions), were 1.3 J/m² too high on average, and their differences hardly beat predicting none (1.15 against 1.26 J/m²). The work functions of 41 faces, nearly all of elements, were 0.31 eV off, and 0.11 eV too low on average. Works between other compounds, and the distance, are unchecked. About a fifth of the library was added after this comparison: most of its magnets, ordered alloys and semimetals, every crystal of over 24 atoms, and those with Pr, Nd or a noble gas.", "properties": {"work of separation": {"bar": "missed, with an error in a change of 1.18 J/m², against a bar of 0.45 and 1.44 for predicting no change", "least_change_taken_as_resolved": "1.45 J/m²"}, "contact potential": {"bar": "missed, with an error in a change of 0.41 eV, against a bar of 0.30 and 0.82 for predicting no change", "least_change_taken_as_resolved": "0.45 eV"}}}, "warnings": ["Nothing tests how far the two crystals would react in time, or whether this interface could be grown. Other faces, endings or oxygen contents can give very different values."], "caution": "Some of these results are doubtful; see the notes after them.", "substrate": {"formula": "V3B4", "space_group": "Immm", "lattice_lengths_A": [2.967, 3.022, 13.148], "face": "(001)", "cells_in_the_ending": 1, "outer_planes_before_relaxing": "V, B at 0.7 Å, B at 1.6 Å, V at 2.5 Å", "on_the_relaxed_bare_face": "each element's outermost atom lies at a depth of 0.0 Å for V and 0.6 Å for B", "bare_work_function_eV": 4.08}, "film": {"formula": "YSi2", "space_group": "I4_1/amd", "lattice_lengths_A": [3.953, 3.953, 14.593], "face": "(001)", "cells_in_the_ending": 1, "outer_planes_before_relaxing": "Si, Y at 1.2 Å, Si at 2.4 Å", "on_the_relaxed_bare_face": "each element's outermost atom lies at a depth of 0.0 Å for Si and 1.1 Å for Y", "note": "The lattice lengths are the unstrained crystal's, and the bare levels the strained film's.", "bare_work_function_eV": 4.57}, "fit": "5 cells of YSi₂(001) on 9 of V₃B₄(001), with [120] along [100], in 80.7 Å² and 186 atoms; the film is strained by +2.6% and +0.7% in the plane and −2.4% along its normal", "values": {"work_of_separation_J_per_m2": 4.02, "shortest_distance_across_A": 2.1, "contact_potential_eV": 0.49}, "standard_errors": {}, "definitions": {"work_of_separation_J_per_m2": "The energy to part the interface into two relaxed slabs, with the film still strained.", "shortest_distance_across_A": "The shortest distance between an atom of the substrate and one of the film.", "contact_potential_eV": "The film's work function less the substrate's, on the bare faces that join."}, "search": ["the learned potential PET-MAD, with D3's dispersion, relaxed 32 placings, and has a work of separation of 4.11 J/m² for this one", "V₃B₄ ends, before relaxing and in one cell of its face, in V, B at 0.7 Å, B at 1.6 Å, V at 2.5 Å", "YSi₂ ends, before relaxing and in one cell of its face, in Si, Y at 1.2 Å, Si at 2.4 Å"], "other_endings": [], "bonding": "shortest distance across 2.10 Å (Si–B, the film's atom first); contacts within 1.17 times their covalent radii and 0.7 Å of both atoms' shortest: Si–B 6.2 per nm² at 2.10–2.15 Å, Si–V 24.8 per nm² at 2.45–2.66 Å, Y–V 1.2 per nm² at 3.23 Å", "structure": {"cell_A": [[8.901, 0.0, 0.0], [0.0, 9.066, 0.0], [0.0, 0.0, 40.32]], "symbols": "V B B V B B V V B B V B B V V B B V B B V V B B V B B V V B B V B B V V B B V B B V V B B V B B V V B B V B B V V B B V B B V V B B V B B V V B B V B B V V B B V B B V V B B V B B V V B B V B B V V B B V B B V V B B V B B V V B B V B B V V B B V B B V Si Y Si Si Y Si Si Y Si Si Y Si Si Y Si Si Y Si Si Y Si Si Y Si Si Y Si Si Y Si Si Y Si Si Y Si Si Y Si Si Y Si Si Y Si Si Y Si Si Y Si Si Y Si Si Y Si Si Y Si", "substrate_atoms": 126, "positions_from_the_learned_potential_A": [[0.0, 1.51, 7.27], [1.49, 9.06, 7.78], [0.0, 9.06, 8.75], [1.48, 1.51, 9.65], [8.9, 9.06, 10.48], [1.48, 0.0, 11.41], [2.97, 1.51, 12.08], [1.48, 3.02, 13.72], [2.97, 1.51, 14.38], [1.48, 1.51, 15.31], [0.0, 0.0, 16.17], [1.49, 1.51, 17.04], [2.98, 1.51, 17.91], [1.51, 9.05, 18.6], [0.0, 4.53, 7.27], [1.49, 3.02, 7.78], [0.0, 3.02, 8.75], [1.48, 4.53, 9.65], [8.9, 3.02, 10.48], [1.48, 3.02, 11.41], [2.97, 4.53, 12.08], [1.48, 6.04, 13.72], [2.97, 4.53, 14.38], [1.48, 4.53, 15.31], [8.9, 3.02, 16.18], [1.48, 4.53, 17.04], [2.97, 4.53, 17.92], [1.49, 3.02, 18.68], [0.0, 7.55, 7.27], [1.49, 6.04, 7.78], [0.0, 6.04, 8.75], [1.48, 7.55, 9.65], [8.9, 6.04, 10.48], [1.48, 6.04, 11.41], [2.97, 7.55, 12.08], [1.48, 9.07, 13.72], [2.97, 7.55, 14.38], [1.48, 7.55, 15.31], [8.9, 6.04, 16.17], [1.48, 7.56, 17.04], [2.97, 7.56, 17.97], [1.46, 6.06, 18.59], [2.97, 1.51, 7.27], [4.45, 9.06, 7.78], [2.97, 9.06, 8.75], [4.45, 1.51, 9.65], [2.97, 9.06, 10.48], [4.45, 0.0, 11.41], [5.93, 1.51, 12.08], [4.45, 3.02, 13.72], [5.94, 1.51, 14.38], [4.46, 1.51, 15.32], [2.97, 0.0, 16.17], [4.47, 1.52, 17.04], [5.94, 1.51, 17.98], [4.48, 0.0, 18.63], [2.97, 4.53, 7.27], [4.45, 3.02, 7.78], [2.97, 3.02, 8.75], [4.45, 4.53, 9.65], [2.97, 3.02, 10.48], [4.45, 3.02, 11.41], [5.93, 4.53, 12.08], [4.45, 6.04, 13.72], [5.93, 4.53, 14.38], [4.45, 4.53, 15.31], [2.97, 3.02, 16.18], [4.46, 4.54, 17.05], [5.93, 4.54, 17.98], [4.48, 3.03, 18.63], [2.97, 7.55, 7.27], [4.45, 6.04, 7.78], [2.97, 6.04, 8.75], [4.45, 7.55, 9.65], [2.97, 6.04, 10.48], [4.45, 6.04, 11.41], [5.93, 7.55, 12.08], [4.45, 9.07, 13.72], [5.93, 7.55, 14.38], [4.45, 7.55, 15.31], [2.97, 6.04, 16.17], [4.44, 7.56, 17.04], [5.93, 7.55, 17.89], [4.45, 6.06, 18.63], [5.94, 1.51, 7.27], [7.42, 9.06, 7.78], [5.93, 9.06, 8.75], [7.42, 1.51, 9.65], [5.93, 9.06, 10.48], [7.42, 0.0, 11.41], [8.9, 1.51, 12.08], [7.42, 3.02, 13.72], [8.9, 1.51, 14.38], [7.42, 1.51, 15.31], [5.94, 9.06, 16.16], [7.41, 1.51, 17.04], [0.0, 1.51, 17.91], [7.42, 9.04, 18.63], [5.94, 4.53, 7.27], [7.42, 3.02, 7.78], [5.93, 3.02, 8.75], [7.42, 4.53, 9.65], [5.93, 3.02, 10.48], [7.42, 3.02, 11.41], [8.9, 4.53, 12.08], [7.42, 6.04, 13.72], [8.9, 4.53, 14.38], [7.41, 4.53, 15.32], [5.94, 3.02, 16.17], [7.4, 4.52, 17.04], [8.89, 4.53, 17.91], [7.39, 3.01, 18.63], [5.94, 7.55, 7.27], [7.42, 6.04, 7.78], [5.93, 6.04, 8.75], [7.42, 7.55, 9.65], [5.93, 6.04, 10.48], [7.42, 6.04, 11.41], [8.9, 7.55, 12.08], [7.42, 9.07, 13.72], [0.0, 7.55, 14.38], [7.42, 7.55, 15.31], [5.93, 6.05, 16.16], [7.43, 7.55, 17.03], [8.9, 7.55, 17.97], [7.4, 6.04, 18.63], [4.15, 6.64, 33.05], [6.82, 5.74, 31.98], [4.16, 6.64, 30.78], [5.04, 4.83, 29.57], [5.93, 7.55, 28.39], [5.04, 4.83, 27.28], [6.82, 5.74, 26.07], [4.16, 6.64, 24.91], [6.93, 5.74, 23.73], [5.93, 7.55, 22.56], [5.29, 4.79, 21.44], [3.13, 1.51, 20.01], [5.93, 3.02, 33.05], [8.6, 2.11, 31.98], [5.94, 3.01, 30.78], [6.82, 1.2, 29.57], [7.71, 3.92, 28.39], [6.82, 1.2, 27.28], [8.6, 2.11, 26.07], [5.93, 3.01, 24.97], [8.46, 2.1, 23.78], [7.79, 3.95, 22.44], [6.57, 1.24, 21.43], [5.94, 7.55, 20.07], [0.59, 4.83, 33.05], [3.26, 3.92, 31.98], [0.6, 4.83, 30.78], [1.48, 3.01, 29.57], [2.37, 5.73, 28.39], [1.48, 3.02, 27.28], [3.26, 3.92, 26.07], [0.63, 4.84, 24.92], [3.4, 3.93, 23.78], [2.39, 5.66, 22.52], [1.49, 3.01, 21.85], [0.05, 1.3, 20.02], [2.37, 1.2, 33.05], [5.04, 0.3, 31.98], [2.38, 1.2, 30.78], [3.26, 8.45, 29.57], [4.15, 2.11, 28.39], [3.26, 8.46, 27.28], [5.04, 0.3, 26.07], [2.33, 1.19, 24.93], [4.94, 0.28, 23.73], [4.08, 2.08, 22.47], [3.25, 8.11, 21.39], [2.91, 4.75, 20.02], [7.71, 8.46, 33.05], [1.48, 7.55, 31.98], [7.72, 8.45, 30.78], [8.6, 6.64, 29.57], [0.59, 0.29, 28.39], [8.6, 6.64, 27.28], [1.48, 7.55, 26.07], [7.7, 8.45, 24.91], [1.48, 7.55, 23.74], [0.57, 0.37, 22.51], [8.61, 6.98, 21.4], [8.75, 4.53, 20.01]], "relaxed_positions_A": [[0.0, 1.51, 7.27], [1.49, 9.06, 7.78], [0.0, 9.06, 8.75], [1.48, 1.51, 9.65], [8.9, 9.06, 10.48], [1.48, 0.0, 11.41], [2.97, 1.51, 12.08], [1.48, 3.02, 13.72], [2.97, 1.51, 14.39], [1.48, 1.51, 15.32], [-0.0, -0.0, 16.18], [1.48, 1.51, 17.05], [2.97, 1.51, 17.92], [1.5, 9.04, 18.61], [0.0, 4.53, 7.27], [1.49, 3.02, 7.78], [0.0, 3.02, 8.75], [1.48, 4.53, 9.65], [8.9, 3.02, 10.48], [1.48, 3.02, 11.41], [2.97, 4.53, 12.08], [1.48, 6.04, 13.72], [2.97, 4.53, 14.39], [1.48, 4.53, 15.32], [8.9, 3.02, 16.18], [1.48, 4.53, 17.05], [2.97, 4.53, 17.93], [1.48, 3.02, 18.67], [0.0, 7.55, 7.27], [1.49, 6.04, 7.78], [0.0, 6.04, 8.75], [1.48, 7.55, 9.65], [8.9, 6.04, 10.48], [1.48, 6.04, 11.41], [2.97, 7.55, 12.08], [1.48, 9.07, 13.72], [2.97, 7.56, 14.39], [1.48, 7.55, 15.32], [8.9, 6.04, 16.18], [1.48, 7.55, 17.06], [2.98, 7.56, 17.99], [1.47, 6.06, 18.61], [2.97, 1.51, 7.27], [4.45, 9.06, 7.78], [2.97, 9.06, 8.75], [4.45, 1.51, 9.65], [2.97, 9.06, 10.48], [4.45, 0.0, 11.41], [5.93, 1.51, 12.08], [4.45, 3.02, 13.72], [5.93, 1.51, 14.4], [4.45, 1.51, 15.33], [2.97, 0.0, 16.18], [4.47, 1.51, 17.07], [5.94, 1.5, 18.02], [4.47, 0.01, 18.66], [2.97, 4.53, 7.27], [4.45, 3.02, 7.78], [2.97, 3.02, 8.75], [4.45, 4.53, 9.65], [2.97, 3.02, 10.48], [4.45, 3.02, 11.41], [5.93, 4.53, 12.08], [4.45, 6.04, 13.72], [5.93, 4.53, 14.4], [4.45, 4.53, 15.33], [2.97, 3.02, 16.18], [4.46, 4.54, 17.07], [5.93, 4.55, 18.02], [4.46, 3.03, 18.64], [2.97, 7.55, 7.27], [4.45, 6.04, 7.78], [2.97, 6.04, 8.75], [4.45, 7.55, 9.65], [2.97, 6.04, 10.48], [4.45, 6.04, 11.41], [5.93, 7.55, 12.08], [4.45, 9.07, 13.72], [5.93, 7.55, 14.39], [4.45, 7.55, 15.32], [2.97, 6.05, 16.18], [4.44, 7.56, 17.06], [5.93, 7.55, 17.94], [4.43, 6.07, 18.66], [5.94, 1.51, 7.27], [7.42, 9.06, 7.78], [5.93, 9.06, 8.75], [7.42, 1.51, 9.65], [5.93, 9.06, 10.48], [7.42, 0.0, 11.41], [8.9, 1.51, 12.08], [7.42, 3.02, 13.72], [8.9, 1.51, 14.39], [7.42, 1.51, 15.33], [5.94, 9.06, 16.18], [7.41, 1.5, 17.07], [-0.0, 1.51, 17.93], [7.44, 9.04, 18.66], [5.94, 4.53, 7.27], [7.42, 3.02, 7.78], [5.93, 3.02, 8.75], [7.42, 4.53, 9.65], [5.93, 3.02, 10.48], [7.42, 3.02, 11.41], [8.9, 4.53, 12.08], [7.42, 6.04, 13.72], [8.9, 4.53, 14.39], [7.41, 4.53, 15.33], [5.93, 3.02, 16.2], [7.4, 4.53, 17.07], [8.9, 4.53, 17.92], [7.4, 3.01, 18.64], [5.94, 7.55, 7.27], [7.42, 6.04, 7.78], [5.93, 6.04, 8.75], [7.42, 7.55, 9.65], [5.93, 6.04, 10.48], [7.42, 6.04, 11.41], [8.9, 7.55, 12.08], [7.42, 9.07, 13.72], [-0.0, 7.55, 14.39], [7.42, 7.55, 15.32], [5.93, 6.05, 16.18], [7.42, 7.55, 17.06], [8.89, 7.55, 17.99], [7.4, 6.03, 18.66], [4.16, 6.64, 33.11], [6.83, 5.74, 32.04], [4.16, 6.64, 30.83], [5.05, 4.83, 29.63], [5.93, 7.55, 28.44], [5.05, 4.83, 27.34], [6.82, 5.74, 26.13], [4.17, 6.65, 25.0], [6.92, 5.72, 23.8], [5.93, 7.55, 22.67], [5.25, 4.82, 21.55], [3.07, 1.51, 20.02], [5.94, 3.02, 33.11], [8.61, 2.11, 32.04], [5.94, 3.02, 30.83], [6.83, 1.2, 29.63], [7.71, 3.92, 28.44], [6.83, 1.21, 27.34], [8.6, 2.11, 26.13], [5.93, 3.02, 25.02], [8.51, 2.1, 23.83], [7.76, 3.94, 22.49], [6.62, 1.22, 21.55], [5.93, 7.55, 20.1], [0.6, 4.83, 33.11], [3.27, 3.92, 32.04], [0.6, 4.83, 30.83], [1.49, 3.01, 29.63], [2.37, 5.74, 28.44], [1.48, 3.02, 27.34], [3.26, 3.93, 26.13], [0.62, 4.85, 25.01], [3.36, 3.93, 23.83], [2.39, 5.69, 22.53], [1.48, 3.02, 21.9], [0.05, 1.36, 20.02], [2.38, 1.2, 33.11], [5.05, 0.3, 32.04], [2.38, 1.2, 30.83], [3.27, 8.45, 29.63], [4.15, 2.11, 28.44], [3.26, 8.46, 27.34], [5.04, 0.3, 26.13], [2.35, 1.19, 25.01], [4.95, 0.32, 23.8], [4.11, 2.09, 22.49], [3.27, 8.22, 21.55], [2.91, 4.69, 20.02], [7.72, 8.46, 33.11], [1.49, 7.55, 32.04], [7.72, 8.46, 30.83], [8.61, 6.64, 29.63], [0.59, 0.3, 28.44], [8.61, 6.64, 27.34], [1.48, 7.55, 26.13], [7.7, 8.45, 25.0], [1.48, 7.55, 23.81], [0.58, 0.35, 22.53], [8.6, 6.89, 21.55], [8.79, 4.53, 20.02]], "largest_force_eV_per_A": 0.059}, "notes_on_the_results": {"warnings": ["The joined cell has rearranged, moving an atom of Si in YSi₂ by 1.3 Å, and another search could end elsewhere."]}, "run_times": ["structure search with the learned potential PET-MAD and D3 (186 atoms): 169 s on 16 vCPUs (Intel Xeon).", "r²SCAN+rVV10 relaxation of a slab in our DFT code, 3 runs (60 to 186 atoms): 27 to 337 s each on 16 vCPUs (AMD EPYC, Intel Xeon).", "r²SCAN+rVV10 single point of a slab in our DFT code, 3 runs (60 to 186 atoms): 66 to 529 s each on 16 vCPUs (Intel Xeon)."]}